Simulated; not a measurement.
{"formula": "CaAuGe", "space_group": "Pnma", "property": "Bader charges", "method": {"name": "r²SCAN, with Bader's analysis of the density", "program": "our DFT code", "known_error": "In our tests on over 100 crystals, our DFT code's and VASP's mean charges of an element differed by 0.01 e in the median, and by about 0.3 e at most, in perchlorates, where our DFT code's match a calculation with all the electrons."}, "notes": ["Sites are numbered by element in the order of the structure's list, and are given only where an element's atoms differ by 0.05 e or more.", "A Bader charge is not an oxidation state: in a salt it's usually smaller, and in an alloy it also counts how the atoms share the space.", "Our own script averages the atoms' charges, and gives any maximum of the density on a bond between two like atoms of a non-metal or metalloid to those atoms.", "Electrons between the atoms, as in an electride, count as an atom's unless the density has a maximum there.", "The values leave out spin–orbit coupling."], "caution": "The crystal's structure or ground state is in some doubt; see the notes after the results.", "values": {"mean_charges_e": {"Ca": 1.42, "Au": -1.05, "Ge": -0.36}, "charges_of_unlike_sites_e": {"Au1": -1.06, "Au2": -1.02, "Au3": -1.08, "Ge1": -0.43, "Ge2": -0.34, "Ge3": -0.32}, "mean_basin_volumes_Å3": {"Ca": 13.5, "Au": 27.5, "Ge": 22.1}}, "structure": {"cell": {"a": 21.61, "b": 4.516, "c": 7.751}, "sites": [["Ca", "4c", 0.0008, 0.25, 0.2174], ["Ca", "4c", 0.1663, 0.25, 0.2923], ["Ca", "4c", 0.3328, 0.25, 0.2084], ["Au", "4c", 0.0942, 0.25, 0.9175], ["Au", "4c", 0.2383, 0.25, 0.9136], ["Au", "4c", 0.432, 0.25, 0.9172], ["Ge", "4c", 0.0693, 0.25, 0.5913], ["Ge", "4c", 0.2718, 0.25, 0.5836], ["Ge", "4c", 0.3962, 0.25, 0.5867]], "relaxed_in": "r²SCAN", "starting_structure": "a measured one from the Crystallography Open Database"}, "ground_state": {"method": "r²SCAN", "program": "our DFT code", "energy_above_hull_meV_per_atom": 0, "magnetic_order": "none"}, "notes_on_the_results": {"notes": ["The remaining notes are on the crystal's structure and ground state.", "Learned potentials relaxed some other structures of this formula and put them higher, and DFT didn't calculate them, so one may still be lower."]}, "run_times": {"this_property": ["Our DFT code, r²SCAN single point with Bader charges (36 atoms, 140 k-points): 70 s on 16 vCPUs (AMD EPYC)."]}}